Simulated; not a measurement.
{"formula": "NbVSe5", "space_group": "P2_1/m", "property": "electric field gradients and quadrupole couplings", "method": {"name": "r²SCAN+rVV10", "program": "dft", "known_error": "In our tests on 74 crystals, none a known magnet or with a U, 83 quadrupole couplings lay typically 10% from the measured ones, but small ones can be far off, and in four salts with nearly degenerate d orbitals Fe's Mössbauer splittings were mostly 1.6 to 3 times too large."}, "notes": ["The gradients are for atoms at rest. Vzz is the tensor's principal value of largest size. A coupling is the size of eQVzz/h, for the isotope's tabulated quadrupole moment Q (Stone, IAEA, INDC(NDS)-0833, 2021). A site's number counts its element's sites in the structure's order.", "The gradients are those of the magnetic state, whose order, uneven filling of the orbitals or slight distortion can give a site a gradient or an asymmetry that the structure's symmetry forbids. Where it makes a site's atoms differ, the largest is given. An NQR line leaves out the hyperfine field of that order, which would split it.", "The remaining notes are on the crystal's structure and ground state.", "Without a U, r²SCAN+rVV10 can turn an insulating sulfide or selenide with moments into a metal, as r²SCAN did GaV₄S₈ in our tests, though most such metals had no gap in HSE06 either.", "r²SCAN+rVV10 can give a metal moments that are too large, or that the real one lacks, and can choose the wrong order."], "caution": "Some of these results are doubtful; see the notes after them.", "structure": {"cell": {"a": 9.221, "b": 3.509, "c": 10.412, "beta": 115.47}, "sites": [["Nb", "2e", 0.228, 0.25, 0.137], ["V", "2e", 0.9356, 0.25, 0.5945], ["Se", "2e", 0.2662, 0.25, 0.4119], ["Se", "2e", 0.5345, 0.25, 0.7423], ["Se", "2e", 0.6629, 0.25, -0.0076], ["Se", "2e", 0.8466, 0.25, 0.3388], ["Se", "2e", 0.9857, 0.25, 0.8637]], "relaxed_in": "r²SCAN+rVV10", "starting_structure": "a guess, made by putting other elements into another crystal's structure, and relaxing or resizing it with learned potentials"}, "values": {"sites": {"Nb": {"Vzz_1e21_V_per_m2": -2.39, "asymmetry": 0.79, "Vzz_axis": "at 42° to its shortest bond (to Se)", "isotope": "93Nb", "quadrupole_coupling_size_MHz": 18.5, "highest_NQR_line_MHz": 2.92}, "V": {"Vzz_1e21_V_per_m2": -0.95, "asymmetry": 0.89, "isotope": "51V", "quadrupole_coupling_size_MHz": 1.2, "highest_NQR_line_MHz": 0.235}, "Se1": {"Vzz_1e21_V_per_m2": 8.96, "asymmetry": 0.39}, "Se2": {"Vzz_1e21_V_per_m2": 39.3, "asymmetry": 0.05}, "Se3": {"Vzz_1e21_V_per_m2": 36.3, "asymmetry": 0.09}, "Se4": {"Vzz_1e21_V_per_m2": -5.32, "asymmetry": 0.12}, "Se5": {"Vzz_1e21_V_per_m2": -5.48, "asymmetry": 0.8}}}, "ground_state": {"method": "r²SCAN+rVV10", "program": "dft", "energy_above_hull_meV_per_atom": 0, "magnetic_order": "ferromagnetic", "kind_of_order_is_decided_in_this_method": false}, "notes_on_the_results": {"notes": ["By Löwdin's projections, Nb's d orbitals hold 4.04 electrons, and dxy + dx²−y² − (dxz + dyz)/2 − dz² is −0.02, with z along the axis of Vzz. These counts move charge from anions to cations, so they compare only between sites with like neighbours, and to about 0.03 electron. A positive imbalance makes Vzz more positive, but uneven p orbitals, which aren't counted, often outweigh it.", "At V, Se1, Se2, Se3, Se4 and Se5, a coarser mesh of k-points may change the gradient by up to a quarter, or by 0.04 × 10²¹ V/m² where it is small.", "Where the asymmetry is near 1, Vzz's sign and axis say little.", "The remaining notes are on the crystal's structure and ground state.", "The magnetic order is undecided, since the lowest states are too close to rank with confidence."]}, "run_times": {"this_property": ["r²SCAN+rVV10 single point with electric field gradients, 2 runs (14 atoms, spin-polarised): 78 s (280 k-points) and 2.5 min (600 k-points) on 16 vCPUs (AMD EPYC).", "r²SCAN+rVV10 single point (14 atoms, 336 k-points, spin-polarised): 1.9 min on 16 vCPUs (AMD EPYC).", "Together these used 91 vCPU-minutes."]}}